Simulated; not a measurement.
{"formula": "Y2CSe", "space_group": "R3m", "property": "phonon spectrum", "method": {"name": "harmonic phonons by finite displacements in r²SCAN", "program": "The DFT code for the forces and phonopy 4.13 for the interpolation, with our own scripts for the force constants and sums", "known_error": "In our tests of r²SCAN on insulators without moments, the highest optical frequency at Γ, without any longitudinal shift, was typically 1.3% from the measured one (91 crystals) and the entropy at 298 K 1.2% (62), with nine in ten within about 6 and 4%, but one soft polar mode was 30% too low."}, "notes": ["The force constants are from frozen waves at 8 distinct wavevectors, on a superlattice that is at least 14 Å across.", "The LO–TO splitting is from Born charges and ε∞ found by perturbation theory with r²SCAN.", "The optical frequencies at Γ are without the shift of the longitudinal modes.", "The sums over the modes are given whether or not the crystal survives to each temperature, and leave out anharmonicity and thermal expansion.", "An instability between the calculated wavevectors could be missed, as could a weak one to a uniform strain.", "The Debye temperature is that of a Debye spectrum with the same mean frequency, and can lie far from the usual one, which rests on the sound waves.", "The dispersion's lines are in the reciprocal axes of the conventional cell, and run from Γ up to the wave that doubles the primitive cell. A point with * is interpolated, which is least sure for the lowest branches, and can make a real mode imaginary. At ζ = 0 the longitudinal modes have their shift for that direction.", "Wavevectors q are in the reciprocal axes of the conventional cell."], "values": {"has_imaginary_modes": false, "highest_frequency_cm-1": 544, "optical_frequencies_at_gamma_cm-1": [127, 127, 139, 139, 178, 262, 291, 291, 466], "highest_longitudinal_frequency_at_gamma_cm-1": 539, "frequencies_at_zone_boundary_cm-1": {"q = (0, 0, 3/2)": [66, 66, 87, 87, 144, 151, 151, 154, 272, 292, 292, 544], "q = (1/2, 0, 1/2)": [107, 129, 146, 147, 148, 152, 184, 202, 240, 300, 384, 495], "q = (0, 1/2, 1)": [115, 132, 132, 144, 161, 164, 184, 195, 225, 300, 391, 493]}, "dispersion_cm-1": {"(ζ, 0, 0)": {"ζ = 0": [0, 0, 0, 127, 136, 139, 143, 178, 262, 291, 466, 474], "ζ = 3/8*": [98, 115, 141, 143, 152, 158, 180, 200, 225, 300, 400, 495], "ζ = 3/4": [88, 95, 121, 124, 152, 155, 172, 193, 213, 299, 439, 489], "ζ = 9/8*": [68, 72, 104, 111, 120, 151, 154, 182, 236, 296, 395, 510], "ζ = 3/2": [115, 132, 132, 144, 161, 164, 184, 195, 225, 300, 391, 493]}, "(ζ, ζ, 0)": {"ζ = 0": [0, 0, 0, 127, 136, 139, 143, 178, 262, 291, 466, 474], "ζ = 1/6*": [88, 95, 132, 139, 151, 155, 180, 188, 216, 317, 425, 486], "ζ = 1/4": [118, 131, 140, 147, 161, 170, 188, 193, 211, 366, 392, 473], "ζ = 1/3*": [126, 136, 147, 157, 169, 174, 188, 191, 208, 370, 429, 441], "ζ = 1/2": [115, 132, 132, 144, 161, 164, 184, 195, 225, 300, 391, 493]}, "(0, 0, ζ)": {"ζ = 0": [0, 0, 0, 127, 127, 139, 139, 225, 262, 291, 291, 539], "ζ = 3/8*": [19, 19, 40, 121, 121, 142, 142, 219, 264, 291, 291, 540], "ζ = 3/4*": [38, 38, 79, 109, 109, 147, 147, 202, 268, 291, 291, 541], "ζ = 9/8*": [56, 56, 96, 96, 115, 150, 150, 178, 271, 292, 292, 543], "ζ = 3/2": [66, 66, 87, 87, 144, 151, 151, 154, 272, 292, 292, 544]}}, "density_of_states": {"bin_width_cm-1": 40, "percent_of_modes": [0, 2, 12, 28, 23, 8, 1, 5, 2, 5, 4, 4, 5, 0]}, "mean_frequency_cm-1": 216, "mean_frequency_by_element_cm-1": {"Y": 161, "C": 397, "Se": 146}, "debye_temperature_of_the_mean_frequency_K": 415, "widest_gap_cm-1": 19, "branch_groups": [{"branches": 9, "range_cm-1": [0, 272], "kinetic_energy_percent": {"Y": 66, "Se": 33}}, {"branches": 3, "range_cm-1": [291, 544], "kinetic_energy_percent": {"C": 97}}], "zero_point_energy_meV_per_atom": 40.2, "vibrational_free_energy_meV_per_atom": {"50 K": 40, "100 K": 37, "200 K": 22, "298 K": -3, "600 K": -120, "1000 K": -335}, "vibrational_entropy_J_per_K_mol_atoms": {"50 K": 1.9, "100 K": 8.3, "200 K": 20.1, "298 K": 28.6, "600 K": 45.0, "1000 K": 57.5}, "isochoric_heat_capacity_J_per_K_mol_atoms": {"50 K": 5.2, "100 K": 13.4, "200 K": 20.1, "298 K": 22.4, "600 K": 24.2, "1000 K": 24.7}, "isochoric_specific_heat_at_298_K_J_per_g_K": 0.333, "mean_on_site_force_constant_N_per_m": {"Y": 151, "C": 116, "Se": 106}, "rms_displacement_along_one_axis_at_298_K_Å": {"Y": 0.069, "C": 0.082, "Se": 0.076}, "rms_displacement_along_one_axis_at_0_K_Å": {"Y": 0.036, "C": 0.062, "Se": 0.04}, "rms_displacement_by_axis_at_298_K_Å": {"Y": {"c": 0.067, "perpendicular to c": 0.07}, "C": {"c": 0.08, "perpendicular to c": 0.083}, "Se": {"c": 0.072, "perpendicular to c": 0.078}}}, "structure": {"cell": {"a": 3.736, "c": 20.142}, "sites": [["Y", "3a", 0, 0, 0], ["Y", "3a", 0, 0, 0.2], ["C", "3a", 0, 0, 0.5989], ["Se", "3a", 0, 0, 0.7677]], "relaxed_in": "r²SCAN", "starting_structure": "a calculated one from the Alexandria database"}, "ground_state": {"method": "r²SCAN", "program": "dft", "energy_above_hull_meV_per_atom": 72, "magnetic_order": "none"}, "notes_on_the_results": {"notes": ["The zone's boundary is listed only where a wave doubles the cell. The softest mode there has 84% of its kinetic energy on Y and 10% on Se, and moves the atoms mostly perpendicular to c. Y moves furthest.", "The remaining notes are on the crystal's structure and ground state.", "The crystal lies 72 meV per atom above another structure of this formula, one from Alexandria in space group R-3m.", "At its size, the gap in r²SCAN is typically 20 to 40% too narrow, by our tests, and can be under half the real one."]}, "run_times": {"this_property": ["r²SCAN single point, 9 runs (4 atoms, 800 k-points): 18 to 49 s each on 4 vCPUs (Intel Xeon), summing to 5.3 min.", "r²SCAN single point, 48 runs: from 12 s (8 atoms, 400 k-points) to 76 s (16 atoms, 200 k-points) on 16 vCPUs, summing to 31 min.", "r²SCAN DFPT permittivity and Born charges with their ground state (4 atoms, 500 k-points, further k-points of its own for the field's response): 40 s on 16 vCPUs (Intel Xeon).", "phonopy, phonon spectrum and thermal properties from given force constants (4 atoms): 1 s on 4 vCPUs (Intel Xeon).", "phonopy, phonon density of states from given force constants (4 atoms): 2 s on 4 vCPUs (Intel Xeon).", "phonopy, phonon dispersion from given force constants (4 atoms): 1 s on 4 vCPUs (Intel Xeon).", "Together these used 8.7 vCPU-hours."]}}